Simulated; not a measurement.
{"formula": "Tl2NpI2Br4", "space_group": "C2/m", "property": "band gap", "method": {"name": "HSE06, without phonons or spin–orbit coupling", "program": "dft", "known_error": "We have no test on such magnets, and in our tests on four magnetic dioxides of actinides HSE06 missed the measured gap by 0.3 eV on average."}, "notes": ["Whether the gap is direct is judged in the zone of the magnetic cell, which is twice as large as the crystal's primitive cell and folds its bands.", "Spin–orbit coupling, which is left out, splits a partly filled f shell, and may change this gap markedly.", "The remaining notes are on the crystal's structure and ground state.", "A partly filled 5f shell has several states in r²SCAN, and a calculation can end in one that is up to 0.1 eV per atom above the lowest, with another gap and another ranking of the magnetic orders.", "The ground state's moments on neptunium are the spins alone, without the orbital moments that spin–orbit coupling brings. The real moments on neptunium, and their order, may be quite different, or they may vanish.", "r²SCAN puts the filled 5f levels of neptunium too high and the empty ones too low, so the real gap may be much wider than r²SCAN's, as it was by 1.5 to 2 eV in our tests of three dioxides.", "r²SCAN+rVV10 can choose the wrong magnetic order, or give one to a crystal that really has none."], "values": {"band_gap_eV": 2.55, "gap_type": "indirect", "least_direct_gap_eV": 2.6, "band_gap_with_spin_orbit_eV": null}, "structure": {"cell": {"a": 13.86, "b": 7.526, "c": 7.677, "beta": 124.63}, "sites": [["Tl", "4i", 0.243, 0, 0.7902], ["Np", "2a", 0, 0, 0], ["I", "4i", 0.2563, 0, 0.3467], ["Br", "8j", 0.0432, 0.2538, 0.7942]], "relaxed_in": "r²SCAN+rVV10", "starting_structure": "a calculated one from the Alexandria database"}, "ground_state": {"method": "r²SCAN+rVV10", "program": "dft", "energy_above_hull_meV_per_atom": 27, "band_gap_eV": 1.49, "band_gap_with_spin_orbit_eV": 1.39, "magnetic_order": "antiferromagnetic"}, "notes_on_the_results": {"notes": ["HSE06 with spin–orbit coupling isn't set up here for magnets. The change that the coupling makes in r²SCAN+rVV10 would leave a gap of 2.45 eV, but what it does to this partly filled shell there needn't hold in HSE06."]}, "run_times": {"this_property": ["HSE06 single point with band energies, 2 runs (18 atoms, 12 k-points, bands at 7 k-points, spin-polarised): 14 to 16 min each on 32 vCPUs (Intel Xeon).", "PBEsol+U single point, with its SCF unconverged (18 atoms, 4 k-points, spin-polarised): 72 s on 4 vCPUs (Intel Xeon).", "PBEsol+U single point, 2 runs (18 atoms, 4 k-points, spin-polarised): 24 s to 3.5 min each on 4 vCPUs (Intel Xeon).", "PBEsol+U search for the lowest filling of the orbitals (18 atoms, 4 k-points, spin-polarised, light settings): 4.6 min on 4 vCPUs (Intel Xeon).", "Together these used 16 vCPU-hours."]}}